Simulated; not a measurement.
{"formula": "ZnMnF4", "space_group": "Pnc2", "property": "relaxed structure and formation energy", "method": {"name": "r²SCAN+U (U = 1.7 eV on Mn)", "program": "dft", "known_error": "On oxides and halides with a U in our tests, it missed measured formation enthalpies by 0.03 eV per atom and volumes by 1% on average. Its competing phases and elements may have used any of our builds. Put on one zero, their energies agreed within 0.13 meV per atom in nine of ten, but about one magnetic run in fifty ended in another state."}, "notes": ["A learned potential took the relaxation's first steps, and DFT finished it. No distortion of lower symmetry was looked for, except any that an order of spins or orbitals brings, so the crystal may be unstable against one.", "The hull is built from a list of measured and predicted phases of these elements, in the same method. Most of those were relaxed by a learned potential and then loosely by DFT, which in a few left the potential's cell as it was.", "The energies of the metals with a U, and of O₂, F₂ and Cl₂, each have a shift that is fitted to measured formation enthalpies.", "In our tests on fluorides of Cr and Co, the method favoured the metal's higher valence by about 0.2 eV per metal atom, which bears on the energy above the hull.", "A label such as F1 counts that element's sites, in the structure's order.", "The formation energy is relative to hcp Zn, Mn's fitted energy and F₂'s fitted energy.", "In our tests on five chlorides and bromides, the gap in r²SCAN with a U was up to 1.5 eV too narrow. We have tested no fluoride, whose gap may be several eV too narrow.", "r²SCAN+U can choose the wrong magnetic order, or give one to a crystal that really has none."], "structure": {"cell": {"a": 5.258, "b": 4.83, "c": 5.726}, "sites": [["Zn", "2a", 0, 0, 0], ["Mn", "2b", 0.5, 0, 0.3369], ["F", "4c", 0.1631, 0.2385, 0.2721], ["F", "4c", 0.3202, 0.7184, 0.5535]], "relaxed_in": "r²SCAN+U (U = 1.7 eV on Mn)", "before_relaxation": {"source": "a calculated one from the Alexandria database", "space_group": "Pnc2", "cell": {"a": 5.351, "b": 4.887, "c": 5.855}, "sites": [["Zn", "2a", 0, 0, 0], ["Mn", "2b", 0.5, 0, 0.3299], ["F", "4c", 0.163, 0.2361, 0.2736], ["F", "4c", 0.3228, 0.7194, 0.5496]]}}, "values": {"formation_energy_eV_per_atom": -2.774, "energy_above_hull_meV_per_atom": 5, "band_gap_eV": 3.32, "gap_is_direct": false, "least_direct_gap_eV": 3.4, "density_g_per_cm3": 4.48, "volume_Å3_per_atom": 12.12, "magnetic_order": "antiferromagnetic", "kind_of_order_is_decided_in_this_method": true, "net_moment_μB_per_formula_unit": 0.0, "dimensions_of_bonding": 3, "is_polar": true, "nearest_neighbours_Å": {"Zn–F": 2.01, "Mn–F": 2.07}, "neighbours": {"Zn": "6 F (4 at 2.01 and 2 at 2.12 Å) [ZnF₆ octahedron, angles 80 to 99°]", "Mn": "6 F (2 at 2.07 and 4 at 2.15 Å) [MnF₆ octahedron, angles 77 to 106°]", "F1": "2 Zn at 2.01 and 2.12 Å and 1 Mn at 2.15 Å", "F2": "1 Zn at 2.01 Å and 2 Mn at 2.07 and 2.15 Å"}, "shortest_distances_of_other_pairs_Å": {"Zn–Mn": 3.26, "Zn–Zn": 3.75, "Mn–Mn": 3.75}, "lowest_mixture_of_other_formulas": [{"formula": "MnF2", "space_group": "P4_2/mnm", "share_of_atoms": 0.5, "formation_energy_eV_per_atom": -2.953, "structure_is_from": "the Materials Project"}, {"formula": "ZnF2", "space_group": "P4_2/mnm", "share_of_atoms": 0.5, "formation_energy_eV_per_atom": -2.605, "structure_is_from": "the Materials Project"}], "energy_above_that_mixture_meV_per_atom": 5}, "notes_on_the_results": {"notes": ["Through its 6 F, Zn shares edges with 2 Mn, and corners with 4 Zn (Zn–F–Zn 130°) and 4 Mn. Through its 6 F, Mn shares edges with 2 Zn, and corners with 4 Zn and 4 Mn (Mn–F–Mn 125°).", "Another structure of this formula, one from Alexandria in space group P2_1/c, lies 2 meV per atom below the crystal, which counts as a tie, and its volume is about 2% larger.", "Occupations of the d shells' natural orbitals, out of 1 for each spin, with U = 1.7 eV on Mn: Mn, majority 1.00 × 3, 0.99 × 2 and minority 0.07 × 2, 0.03, 0.02 × 2.", "The band gap is indirect, from the zone-boundary point k = (0.5, 0, 0) to Γ. The least direct gap lies at Γ. Here k is in the reciprocal axes of the conventional cell."]}, "run_times": {"relaxation_and_ground_state": ["The learned potential PET-OMat, first guess at the structure, which DFT may not use (12 atoms): 8 s on 4 vCPUs (AMD EPYC).", "r²SCAN+U single point, 15 runs (spin-polarised): from 9 s (12 atoms, 54 k-points, light settings) to 35 s (12 atoms, 256 k-points) on 4 vCPUs (AMD EPYC), summing to 4.3 min.", "r²SCAN+U single point (12 atoms, 256 k-points, spin-polarised): 15 s on 16 vCPUs (AMD EPYC).", "r²SCAN+U relaxation (12 atoms, 72 k-points, spin-polarised, 6 steps): 13 s on 16 vCPUs (AMD EPYC).", "r²SCAN+U single point with band energies, 2 runs (12 atoms, 256 k-points, spin-polarised): 18 s (bands at 30 k-points) and 22 s (bands at 138 k-points) on 16 vCPUs (AMD EPYC).", "Together these used 36 vCPU-minutes."]}}